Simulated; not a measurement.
{"formula": "Y3Cu3Zn8", "space_group": "Immm", "property": "relaxed structure and formation energy", "method": {"name": "r²SCAN", "program": "dft", "known_error": "On alloys and other crystals with few anions or none in our tests, it missed measured formation enthalpies by 0.05 eV per atom and volumes by 1.5% on average. Its competing phases and elements may have used any of our builds. Put on one zero, their energies agreed within 0.13 meV per atom in nine of ten, but about one magnetic run in fifty ended in another state."}, "notes": ["A learned potential took the relaxation's first steps, and DFT finished it. No distortion of lower symmetry was looked for, except any that an order of spins or orbitals brings, so the crystal may be unstable against one.", "The hull is built from a list of measured and predicted phases of these elements, in the same method. Most of those were relaxed by a learned potential and then loosely by DFT, which in a few left the potential's cell as it was.", "In our tests the cohesive energies of 22 transition metals missed by 0.4 eV per atom on average, and a compound carries its elements' errors in proportion.", "The states at the Fermi level are averaged over about 0.1 eV.", "A label such as Y1 counts that element's sites, in the structure's order.", "The formation energy is relative to hcp Y (ferromagnetic in r²SCAN, unlike the real metal; the moments lower that metal by about 40 meV per Y atom), fcc Cu and hcp Zn.", "Our list of phases has no other structure of this formula, so none was compared."], "structure": {"cell": {"a": 4.302, "b": 8.681, "c": 12.635}, "sites": [["Y", "2a", 0, 0, 0], ["Y", "4i", 0, 0, 0.2975], ["Cu", "2d", 0.5, 0, 0.5], ["Cu", "4h", 0, 0.1793, 0.5], ["Zn", "8l", 0, 0.2881, 0.1271], ["Zn", "8l", 0, 0.3562, 0.3413]], "relaxed_in": "r²SCAN", "before_relaxation": {"source": "a calculated one from the Alexandria database", "space_group": "Immm", "cell": {"a": 4.327, "b": 8.831, "c": 12.77}, "sites": [["Y", "2a", 0, 0, 0], ["Y", "4i", 0, 0, 0.2984], ["Cu", "2d", 0.5, 0, 0.5], ["Cu", "4h", 0, 0.1823, 0.5], ["Zn", "8l", 0, 0.288, 0.1275], ["Zn", "8l", 0, 0.357, 0.34]]}}, "values": {"formation_energy_eV_per_atom": -0.328, "energy_above_hull_meV_per_atom": 46, "cohesive_energy_eV_per_atom": 2.89, "band_gap_eV": 0.0, "states_at_fermi_level_per_eV_per_atom": 0.52, "unenhanced_sommerfeld_coefficient_mJ_per_K2_per_mol_of_atoms": 1.22, "density_g_per_cm3": 6.9, "volume_Å3_per_atom": 16.85, "magnetic_order": "none", "dimensions_of_bonding": 3, "is_polar": false, "nearest_neighbours_Å": {"Cu–Zn": 2.44, "Zn–Zn": 2.5, "Y–Zn": 2.97}, "neighbours": {"Y1": "12 Zn (4 at 2.97 and 8 at 3.19 Å)", "Y2": "12 Zn at 2.99 to 3.30 Å and 4 Cu (2 at 2.99 and 2 at 3.34 Å)", "Cu1": "4 Zn at 2.44 Å, 4 Cu at 2.65 Å and 4 Y at 3.34 Å", "Cu2": "6 Zn (2 at 2.53 and 4 at 2.70 Å), 3 Cu (2 at 2.65 and 1 at 3.11 Å) and 2 Y at 2.99 Å", "Zn1": "3 Cu (1 at 2.44 and 2 at 2.70 Å), 3 Zn (2 at 2.52 and 1 at 2.77 Å) and 4 Y (1 at 2.97, 2 at 2.99 and 1 at 3.30 Å) [1 more Zn at 3.21 Å]", "Zn2": "4 Zn (1 at 2.50, 2 at 2.52 and 1 at 2.77 Å), 1 Cu at 2.53 Å and 5 Y (2 at 3.04, 1 at 3.14 and 2 at 3.19 Å)"}, "shortest_distances_of_other_pairs_Å": {"Y–Y": 3.76}, "lowest_mixture_of_other_formulas": [{"formula": "YCu2Zn3", "space_group": "P6/mmm", "share_of_atoms": 0.643, "formation_energy_eV_per_atom": -0.342, "structure_is_by_analogy": true}, {"formula": "YZn2", "space_group": "Imma", "share_of_atoms": 0.214, "formation_energy_eV_per_atom": -0.453, "structure_is_by_analogy": true}, {"formula": "YZn3", "space_group": "Pnma", "share_of_atoms": 0.143, "formation_energy_eV_per_atom": -0.407, "structure_is_from": "the Materials Project"}], "energy_above_that_mixture_meV_per_atom": 46}, "notes_on_the_results": {"notes": ["No lower state came from starting with parallel spins."]}, "run_times": {"relaxation_and_ground_state": ["The learned potential PET-MAD, first guess at the structure, which DFT may not use (14 atoms): 13 s on 4 vCPUs (Intel Xeon).", "r²SCAN single point, 4 runs (14 atoms): from 13 s (135 k-points, light settings) to 31 s (48 k-points, spin-polarised) on 4 vCPUs (Intel Xeon), summing to 1.7 min.", "r²SCAN single point (14 atoms, 400 k-points): 12 s on 16 vCPUs (AMD EPYC).", "r²SCAN relaxation, 2 runs (14 atoms): 17 s (189 k-points, 8 steps) and 18 s (400 k-points, 5 steps) on 16 vCPUs (AMD EPYC).", "r²SCAN single point with band energies (14 atoms, 288 k-points, bands at 166 k-points): 19 s on 16 vCPUs (AMD EPYC).", "Together these used 25 vCPU-minutes."]}}